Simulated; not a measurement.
{"formula": "Cu4Au3Ga4", "space_group": "P1", "property": "Mössbauer parameters", "of": {"nucleus": "197Au"}, "method": {"name": "r²SCAN", "program": "dft", "known_error": "Those of linear gold(I) were 11 to 38% too small, and those of square-planar gold(III) up to 1.9 mm/s off, most of all where the measured one is near zero."}, "notes": ["Spin–orbit coupling is left out, which can move the gradients at and beside Au. In our tests it moved some heavy elements' by next to nothing, and Bi's in Bi₂Se₃ by over half.", "The line was fitted to shifts from −1.47 to +2.45 mm/s, so one outside that range may be further off.", "The remaining notes are on the crystal's structure and ground state.", "The crystal's structure is within 0.1 Å of space group Imm2."], "caution": "Some of these results are doubtful; see the notes after them.", "structure": {"cell": {"a": 3.007, "b": 4.283, "c": 13.071, "alpha": 99.57, "beta": 96.4, "gamma": 89.95}, "sites": [["Cu", "1a", 0, 0, 0], ["Cu", "1a", 0.1227, 0.6214, 0.245], ["Cu", "1a", 0.3561, 0.3588, 0.7185], ["Cu", "1a", 0.7079, 0.7087, 0.4187], ["Au", "1a", 0.1829, 0.1831, 0.3677], ["Au", "1a", 0.537, 0.5354, 0.0701], ["Au", "1a", 0.8176, 0.822, 0.6452], ["Ga", "1a", 0.4124, 0.9139, 0.8286], ["Ga", "1a", 0.5966, 0.0966, 0.1923], ["Ga", "1a", 0.7659, 0.2671, 0.5367], ["Ga", "1a", 0.9438, 0.4443, 0.8889]], "relaxed_in": "r²SCAN", "starting_structure": "a calculated one from the Alexandria database"}, "values": {"sites": {"Au1": {"isomer_shift_mm_per_s": null, "quadrupole_splitting_mm_per_s": 1.32, "Vzz_1e21_V_per_m2": 12.3, "asymmetry": 0.24, "Vzz_axis": "along a"}, "Au2": {"isomer_shift_mm_per_s": null, "quadrupole_splitting_mm_per_s": 0.39, "Vzz_1e21_V_per_m2": 3.5, "asymmetry": 0.5, "Vzz_axis": "at 87° to its shortest bond (to Ga)"}, "Au3": {"isomer_shift_mm_per_s": null, "quadrupole_splitting_mm_per_s": -0.95, "Vzz_1e21_V_per_m2": -8.92, "asymmetry": 0.19, "Vzz_axis": "along b"}}}, "ground_state": {"method": "r²SCAN", "program": "dft", "energy_above_hull_meV_per_atom": 110, "magnetic_order": "none"}, "notes_on_the_results": {"notes": ["The parameters are for atoms at rest. Velocities are for the γ ray of 77.3 keV. The splitting has the sign of eQVzz, for the ground level's tabulated quadrupole moment Q of +547 mb (Stone, IAEA, INDC(NDS)-0833, 2021). A site's number counts its element's sites in the structure's order.", "At Au1 the isomer shift comes out as +2.61 mm/s.", "At Au2 the isomer shift comes out as +1.76 mm/s.", "At Au2, a coarser mesh of k-points changes the quadrupole splitting by 0.03 mm/s.", "At Au3 the isomer shift comes out as +2.50 mm/s.", "By Löwdin's projections in the DFT code, Au1's d orbitals hold 9.63 electrons, and dxy + dx²−y² − (dxz + dyz)/2 − dz² is −0.02, with z along the axis of Vzz; Au2's d orbitals hold 9.66 electrons, and dxy + dx²−y² − (dxz + dyz)/2 − dz² is −0.05, with z along the axis of Vzz; Au3's d orbitals hold 9.65 electrons, and dxy + dx²−y² − (dxz + dyz)/2 − dz² is +0.04, with z along the axis of Vzz. These counts move charge from anions to cations, so they compare only between sites with like neighbours, and to about 0.03 electron. A positive imbalance makes Vzz more positive, but uneven p orbitals, which aren't counted, often outweigh it.", "The isomer shift is against a source in Pt, from the density at the nucleus by a straight line that is fitted to the measured shifts of 12 sites. It misses those by nearly a fifth of their range, so the shift isn't given as a value."]}, "run_times": {"this_property": ["r²SCAN single point with electric field gradients (11 atoms, 1,200 k-points): 88 s on 16 vCPUs (Intel Xeon).", "r²SCAN single point with electric field gradients on a coarser k-mesh as a check (11 atoms, 594 k-points): 84 s on 16 vCPUs (Intel Xeon).", "r²SCAN single point (11 atoms, 594 k-points): 1.9 min on 16 vCPUs (Intel Xeon).", "Together these used 75 vCPU-minutes."]}}